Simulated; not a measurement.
{"formula": "UOSe", "space_group": "P4/nmm", "property": "surface energy and work function", "of": {"face": "(1 0 3)", "termination": "Se, with U at 0.09 Å beneath it as cut"}, "method": {"name": "r²SCAN on a slab", "program": "dft", "known_error": "In our r²SCAN tests on four faces of Fe and Ni, work functions were 0.25 to 1.0 eV too low, and Fe's mean surface energy matched measurement; other magnets' are untested."}, "notes": ["The slab was started in the crystal's magnetic order, and no other was tried at the face.", "Its f electrons can settle in other orbitals than the crystal's, which isn't checked directly. In our tests that moved a metal's surface energy by about 0.1 J/m², and made an oxide's far too high.", "The surface stress is rough: in our test on one face of a metal, it went from 0.8 to 1.9 N/m with the mesh and the thickness.", "The moments are sizes, for each element's outermost atoms, however deep those lie. Each is within a sphere whose radius is about 0.4 of its atom's shortest bond, so a change in that bond at the face changes the value by that alone.", "The cut breaks 14.8 U–Se (3.06 to 3.15 Å) and 3.7 U–O (2.35 Å) bonds per nm², for the two new faces together.", "The slab is bare and stoichiometric. A learned potential (PET-OMat) chose its cut and starting positions, from which r²SCAN relaxed it. A reconstruction may have been missed, and no other thickness was tried.", "The values leave out spin–orbit coupling.", "The remaining notes are on the crystal's structure and ground state.", "A partly filled 5f shell has several states in r²SCAN, and a calculation can end in one that is up to 0.1 eV per atom above the lowest, with another gap and another ranking of the magnetic orders.", "The ground state's moments on uranium are the spins alone, without the orbital moments that spin–orbit coupling brings. The real moments on uranium, and their order, may be quite different, or they may vanish.", "r²SCAN puts the filled 5f levels of uranium too high and the empty ones too low, which can close a gap, and then makes its magnetic order unreliable.", "Without a U, r²SCAN can turn an insulating oxide or halide with moments into a metal.", "r²SCAN can give a metal moments that are too large, or that the real one lacks, and can choose the wrong order."], "caution": "Some of these results are doubtful; see the notes after them.", "structure": {"origin_choice": 2, "cell": {"a": 3.936, "c": 6.982}, "sites": [["U", "2c", 0.25, 0.25, 0.1839], ["O", "2a", 0.75, 0.25, 0], ["Se", "2c", 0.25, 0.25, 0.6349]], "relaxed_in": "r²SCAN", "starting_structure": "a measured one from the Crystallography Open Database", "slab": {"atoms": 36, "thickness_A": 12.0, "surface_cell": {"a": 3.94, "b": 13.72, "gamma": 90.0}}}, "values": {"surface_energy_J_per_m2": 0.76, "work_function_eV": 4.6, "tensile_surface_stress_averaged_over_directions_N_per_m": 1.2, "outer_atoms_move_out_from_slab_middle_A": {"Se": 0.05}, "moment_within_spheres_of_topmost_atoms_μB": {"U": 1.56}, "their_moment_within_spheres_in_the_crystal_μB": {"U": 1.73}}, "ground_state": {"method": "r²SCAN", "program": "dft", "energy_above_hull_meV_per_atom": 0, "magnetic_order": "ferromagnetic"}, "notes_on_the_results": {"notes": ["The slab has a gap of 0.14 eV, at whose middle the Fermi level is taken.", "The crystal itself has a stress across the face that comes to 0.6 N/m, so the surface stress may be off by about as much.", "The remaining notes are on the crystal's structure and ground state.", "Spin–orbit coupling takes the ground state's density of states at the Fermi level from 0.15 to 0.09 per eV per atom."]}, "run_times": {"this_property": ["The learned potential PET-OMat, screening and relaxations of candidate slabs, 3 runs (at most 96 atoms): from 48 s (1 face) to 3.4 min (12 faces) on 16 vCPUs, summing to 5.5 min.", "r²SCAN relaxation in a fixed cell, 3 runs (spin-polarised, cell with vacuum): from 14 s (12 atoms, 100 k-points, 4 steps) to 13 min (36 atoms, 28 k-points, 8 steps) on 16 vCPUs, summing to 18 min.", "r²SCAN single point, 6 runs (spin-polarised): from 22 s (12 atoms, 196 k-points, cell with vacuum) to 11 min (36 atoms, 50 k-points, cell with vacuum) on 16 vCPUs, summing to 24 min.", "r²SCAN single point with band energies, 2 runs (36 atoms, spin-polarised, cell with vacuum): 8.0 min (56 k-points, bands at 21 k-points) and 10 min (50 k-points, bands at 18 k-points) on 16 vCPUs (Intel Xeon).", "Together these used 17 vCPU-hours.", "These runs were for 3 cuts of its faces together."]}}